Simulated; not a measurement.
{"material": "amorphous Ho₀.₉Zr₀.₁O₁.₅₅ on 4H-SiC", "family": "amorphous insulators on GaN and silicon carbide", "design": {"channel": "4H-SiC", "host": "Ho", "guest": "Zr", "share": 0.1, "nitrogen": 0}, "what": "one periodic stack of amorphous Ho₀.₉Zr₀.₁O₁.₅₅ and 4H-SiC(0001), with two interfaces", "formula": "Ho32Zr4C120H24O68Si120", "method": "Quenched from the melt with the learned potential PET-MAD, and partly relaxed in r²SCAN (our DFT code) with the channel's inner planes held. The barriers use this stack's line-up, HSE06 edges for the channel, and dielectric-dependent PBE0 edges for the vibrating glass. The channel is two mirrored halves, whose backs are capped with hydrogen and face each other across a gap.", "check_against_measurements": {"summary": "Barriers for holes were compared with 18 photoemission values from three groups, mostly of simple oxides on GaN. A change of insulator within one group's values was 0.63 eV off, against 1.03 eV for predicting no change, but among the metal oxides alone it was hardly better than predicting no change. Barriers for electrons failed the same check (1.6 eV off, no better than no change), and oxynitrides, the interface's own dipole and the other properties are unchecked.", "properties": {"barrier for holes": {"bar": "missed, with an error in a change of 0.63 eV, where 0.5 was allowed and predicting no change gives 1.03", "least_change_taken_as_resolved": "0.65 eV"}}, "failed": {"barrier for electrons": "an error in a change of 1.63 eV, against a bar of 0.50 and 1.60 for predicting no change"}}, "known_limit": "Against 12 measured cases on GaN and SiC, ten of this method's conduction edges were within about 0.8 eV, as often high as low. MgO's was about 3 eV too low, and that of an oxide of Al and Ti 1.5 eV too high. So a change in the barrier for electrons between insulators was no better than predicting none. Where our DFT code holds a lanthanide's 4f shell in the core, it uses pslibrary's PAW files with an added f projector. That projector was set by agreement with VASP, so a repeat in VASP isn't wholly independent.", "caveats": ["The learned potential treated Ho as Y. DFT has Ho with its 4f shell in the core, so the edges leave out any 4f levels.", "By our own rule, a cell is partly crystallised if its cations' strongest Bragg peak is over half a perfect crystal's. Glassy ones have 0.15 to 0.4 of it, and some lie between.", "The hybrid's gaps of these glasses can miss those of real films by about 2 eV either way. Silica's is 9.9 eV against a measured 8.9 (Afanas'ev and Stesmans, 2000), and MgO's barriers on GaN are 2.3 eV for holes and 0.1 for electrons, against a measured 1.2 and 2.8 (Supardan and colleagues, 2019)."], "quench_ps": 14.1, "partly_crystallised": false, "strongest_bragg_peak_of_the_cations": 0.452, "barriers_ev": {"electrons": 0.239, "holes": 2.345}, "r2scan_gap_at_one_k_point_ev": 2.043, "largest_force_left_ev_angstrom": 0.056, "structure_from_learned_potential": {"lattice_angstrom": [[9.228, 5.328, 0.0], [-9.228, 5.328, 0.0], [0.0, 0.0, 45.322]], "sites_fractional": [["Si", 0.9969, 0.5018, 0.6022], ["Si", 0.1693, 0.8474, 0.6038], ["Si", 0.0033, 0.0067, 0.6052], ["Si", 0.1639, 0.337, 0.6053], ["Si", 0.3347, 0.669, 0.6044], ["Si", 0.3378, 0.1775, 0.6065], ["Si", 0.5043, 0.5074, 0.6059], ["Si", 0.6696, 0.8382, 0.6043], ["Si", 0.5009, 0.0021, 0.6044], ["Si", 0.6663, 0.3381, 0.6049], ["Si", 0.8356, 0.6721, 0.6053], ["Si", 0.833, 0.1683, 0.6056], ["C", 0.1679, 0.6738, 0.5916], ["C", 0.3378, 0.0096, 0.5912], ["C", 0.1697, 0.1725, 0.5916], ["C", 0.3337, 0.5023, 0.5915], ["C", 0.5006, 0.8358, 0.5908], ["C", 0.5017, 0.3396, 0.5912], ["C", 0.669, 0.6716, 0.591], ["C", 0.8358, 0.0046, 0.591], ["C", 0.6672, 0.1699, 0.5916], ["C", 0.8315, 0.5034, 0.5903], ["C", 0.0006, 0.8392, 0.5907], ["C", 0.9984, 0.3347, 0.5904], ["Si", 0.1671, 0.6682, 0.5492], ["Si", 0.3343, 0.0022, 0.5492], ["Si", 0.1675, 0.1678, 0.5496], ["Si", 0.3335, 0.5001, 0.5495], ["Si", 0.5001, 0.8336, 0.549], ["Si", 0.4999, 0.3343, 0.5495], ["Si", 0.667, 0.6672, 0.5494], ["Si", 0.834, 0.0009, 0.5493], ["Si", 0.6669, 0.1673, 0.5494], ["Si", 0.8323, 0.5003, 0.5489], ["Si", 0.9997, 0.8342, 0.5491], ["Si", 0.9995, 0.3328, 0.549], ["C", 0.1667, 0.5, 0.5353], ["C", 0.3333, 0.8333, 0.5353], ["C", 0.1667, 1.0, 0.5353], ["C", 0.3333, 0.3333, 0.5353], ["C", 0.5, 0.6667, 0.5353], ["C", 0.5, 0.1667, 0.5353], ["C", 0.6667, 0.5, 0.5353], ["C", 0.8333, 0.8333, 0.5353], ["C", 0.6667, 1.0, 0.5353], ["C", 0.8333, 0.3333, 0.5353], ["C", 0.0, 0.6667, 0.5353], ["C", 0.0, 0.1667, 0.5353], ["Si", 0.1667, 0.5, 0.4935], ["Si", 0.3333, 0.8333, 0.4935], ["Si", 0.1667, 1.0, 0.4935], ["Si", 0.3333, 0.3333, 0.4935], ["Si", 0.5, 0.6667, 0.4935], ["Si", 0.5, 0.1667, 0.4935], ["Si", 0.6667, 0.5, 0.4935], ["Si", 0.8333, 0.8333, 0.4935], ["Si", 0.6667, 1.0, 0.4935], ["Si", 0.8333, 0.3333, 0.4935], ["Si", 0.0, 0.6667, 0.4935], ["Si", 0.0, 0.1667, 0.4935], ["C", 0.1667, 0.6667, 0.4796], ["C", 0.3333, 0.0, 0.4796], ["C", 0.1667, 0.1667, 0.4796], ["C", 0.3333, 0.5, 0.4796], ["C", 0.5, 0.8333, 0.4796], ["C", 0.5, 0.3333, 0.4796], ["C", 0.6667, 0.6667, 0.4796], ["C", 0.8333, 0.0, 0.4796], ["C", 0.6667, 0.1667, 0.4796], ["C", 0.8333, 0.5, 0.4796], ["C", 0.0, 0.8333, 0.4796], ["C", 0.0, 0.3333, 0.4796], ["Si", 0.1667, 0.6667, 0.438], ["Si", 0.3333, 0.0, 0.438], ["Si", 0.1667, 0.1667, 0.438], ["Si", 0.3333, 0.5, 0.438], ["Si", 0.5, 0.8333, 0.438], ["Si", 0.5, 0.3333, 0.438], ["Si", 0.6667, 0.6667, 0.438], ["Si", 0.8333, 0.0, 0.438], ["Si", 0.6667, 0.1667, 0.438], ["Si", 0.8333, 0.5, 0.438], ["Si", 0.0, 0.8333, 0.438], ["Si", 0.0, 0.3333, 0.438], ["C", 1.0, 0.5, 0.4242], ["C", 0.1667, 0.8333, 0.4242], ["C", 0.0, 0.0, 0.4242], ["C", 0.1667, 0.3333, 0.4242], ["C", 0.3333, 0.6667, 0.4242], ["C", 0.3333, 0.1667, 0.4242], ["C", 0.5, 0.5, 0.4242], ["C", 0.6667, 0.8333, 0.4242], ["C", 0.5, 1.0, 0.4242], ["C", 0.6667, 0.3333, 0.4242], ["C", 0.8333, 0.6667, 0.4242], ["C", 0.8333, 0.1667, 0.4242], ["Si", 1.0, 0.5, 0.3824], ["Si", 0.1667, 0.8333, 0.3824], ["Si", 0.0, 0.0, 0.3824], ["Si", 0.1667, 0.3333, 0.3824], ["Si", 0.3333, 0.6667, 0.3824], ["Si", 0.3333, 0.1667, 0.3824], ["Si", 0.5, 0.5, 0.3824], ["Si", 0.6667, 0.8333, 0.3824], ["Si", 0.5, 1.0, 0.3824], ["Si", 0.6667, 0.3333, 0.3824], ["Si", 0.8333, 0.6667, 0.3824], ["Si", 0.8333, 0.1667, 0.3824], ["C", 0.1667, 0.6667, 0.3685], ["C", 0.3333, 0.0, 0.3685], ["C", 0.1667, 0.1667, 0.3685], ["C", 0.3333, 0.5, 0.3685], ["C", 0.5, 0.8333, 0.3685], ["C", 0.5, 0.3333, 0.3685], ["C", 0.6667, 0.6667, 0.3685], ["C", 0.8333, 0.0, 0.3685], ["C", 0.6667, 0.1667, 0.3685], ["C", 0.8333, 0.5, 0.3685], ["C", 0.0, 0.8333, 0.3685], ["C", 0.0, 0.3333, 0.3685], ["H", 0.1667, 0.6667, 0.3449], ["H", 0.3333, 0.0, 0.3449], ["H", 0.1667, 0.1667, 0.3449], ["H", 0.3333, 0.5, 0.3449], ["H", 0.5, 0.8333, 0.3449], ["H", 0.5, 0.3333, 0.3449], ["H", 0.6667, 0.6667, 0.3449], ["H", 0.8333, 0.0, 0.3449], ["H", 0.6667, 0.1667, 0.3449], ["H", 0.8333, 0.5, 0.3449], ["H", 0.0, 0.8333, 0.3449], ["H", 0.0, 0.3333, 0.3449], ["Si", 0.005, 0.5037, 0.9978], ["Si", 0.1657, 0.8366, 0.9983], ["Si", 0.0013, 0.0032, 0.0016], ["Si", 0.1651, 0.3323, 0.9976], ["Si", 0.335, 0.6664, 0.9973], ["Si", 0.3293, 0.1671, 0.0008], ["Si", 0.4995, 0.498, 0.9997], ["Si", 0.6673, 0.8327, 0.0086], ["Si", 0.4996, 0.0047, 0.9986], ["Si", 0.6646, 0.3325, 0.9978], ["Si", 0.8358, 0.6672, 0.9976], ["Si", 0.8276, 0.1629, 0.9991], ["C", 0.1702, 0.6699, 0.0124], ["C", 0.3325, 1.0, 0.0136], ["C", 0.1652, 0.1695, 0.0148], ["C", 0.3319, 0.4999, 0.0126], ["C", 0.4998, 0.8349, 0.0127], ["C", 0.5007, 0.3331, 0.0138], ["C", 0.6686, 0.6659, 0.0137], ["C", 0.8327, 0.0009, 0.0151], ["C", 0.6654, 0.1677, 0.0133], ["C", 0.8339, 0.5, 0.0119], ["C", 0.9988, 0.8335, 0.0135], ["C", 0.9976, 0.332, 0.012], ["Si", 0.1671, 0.6669, 0.0546], ["Si", 0.3331, 0.9999, 0.0552], ["Si", 0.1669, 0.1678, 0.0558], ["Si", 0.3319, 0.4992, 0.0547], ["Si", 0.4987, 0.8335, 0.0559], ["Si", 0.5002, 0.3329, 0.0553], ["Si", 0.6675, 0.6657, 0.0562], ["Si", 0.8339, 0.0011, 0.0568], ["Si", 0.6665, 0.1678, 0.0551], ["Si", 0.8337, 0.4999, 0.0544], ["Si", 0.0003, 0.8329, 0.0552], ["Si", 0.9996, 0.3335, 0.0545], ["C", 0.1667, 0.5, 0.0693], ["C", 0.3333, 0.8333, 0.0693], ["C", 0.1667, 1.0, 0.0693], ["C", 0.3333, 0.3333, 0.0693], ["C", 0.5, 0.6667, 0.0693], ["C", 0.5, 0.1667, 0.0693], ["C", 0.6667, 0.5, 0.0693], ["C", 0.8333, 0.8333, 0.0693], ["C", 0.6667, 1.0, 0.0693], ["C", 0.8333, 0.3333, 0.0693], ["C", 0.0, 0.6667, 0.0693], ["C", 0.0, 0.1667, 0.0693], ["Si", 0.1667, 0.5, 0.1111], ["Si", 0.3333, 0.8333, 0.1111], ["Si", 0.1667, 1.0, 0.1111], ["Si", 0.3333, 0.3333, 0.1111], ["Si", 0.5, 0.6667, 0.1111], ["Si", 0.5, 0.1667, 0.1111], ["Si", 0.6667, 0.5, 0.1111], ["Si", 0.8333, 0.8333, 0.1111], ["Si", 0.6667, 1.0, 0.1111], ["Si", 0.8333, 0.3333, 0.1111], ["Si", 0.0, 0.6667, 0.1111], ["Si", 0.0, 0.1667, 0.1111], ["C", 0.1667, 0.6667, 0.125], ["C", 0.3333, 0.0, 0.125], ["C", 0.1667, 0.1667, 0.125], ["C", 0.3333, 0.5, 0.125], ["C", 0.5, 0.8333, 0.125], ["C", 0.5, 0.3333, 0.125], ["C", 0.6667, 0.6667, 0.125], ["C", 0.8333, 0.0, 0.125], ["C", 0.6667, 0.1667, 0.125], ["C", 0.8333, 0.5, 0.125], ["C", 0.0, 0.8333, 0.125], ["C", 0.0, 0.3333, 0.125], ["Si", 0.1667, 0.6667, 0.1667], ["Si", 0.3333, 0.0, 0.1667], ["Si", 0.1667, 0.1667, 0.1667], ["Si", 0.3333, 0.5, 0.1667], ["Si", 0.5, 0.8333, 0.1667], ["Si", 0.5, 0.3333, 0.1667], ["Si", 0.6667, 0.6667, 0.1667], ["Si", 0.8333, 0.0, 0.1667], ["Si", 0.6667, 0.1667, 0.1667], ["Si", 0.8333, 0.5, 0.1667], ["Si", 0.0, 0.8333, 0.1667], ["Si", 0.0, 0.3333, 0.1667], ["C", 1.0, 0.5, 0.1804], ["C", 0.1667, 0.8333, 0.1804], ["C", 0.0, 0.0, 0.1804], ["C", 0.1667, 0.3333, 0.1804], ["C", 0.3333, 0.6667, 0.1804], ["C", 0.3333, 0.1667, 0.1804], ["C", 0.5, 0.5, 0.1804], ["C", 0.6667, 0.8333, 0.1804], ["C", 0.5, 1.0, 0.1804], ["C", 0.6667, 0.3333, 0.1804], ["C", 0.8333, 0.6667, 0.1804], ["C", 0.8333, 0.1667, 0.1804], ["Si", 1.0, 0.5, 0.2222], ["Si", 0.1667, 0.8333, 0.2222], ["Si", 0.0, 0.0, 0.2222], ["Si", 0.1667, 0.3333, 0.2222], ["Si", 0.3333, 0.6667, 0.2222], ["Si", 0.3333, 0.1667, 0.2222], ["Si", 0.5, 0.5, 0.2222], ["Si", 0.6667, 0.8333, 0.2222], ["Si", 0.5, 1.0, 0.2222], ["Si", 0.6667, 0.3333, 0.2222], ["Si", 0.8333, 0.6667, 0.2222], ["Si", 0.8333, 0.1667, 0.2222], ["C", 0.1667, 0.6667, 0.2361], ["C", 0.3333, 0.0, 0.2361], ["C", 0.1667, 0.1667, 0.2361], ["C", 0.3333, 0.5, 0.2361], ["C", 0.5, 0.8333, 0.2361], ["C", 0.5, 0.3333, 0.2361], ["C", 0.6667, 0.6667, 0.2361], ["C", 0.8333, 0.0, 0.2361], ["C", 0.6667, 0.1667, 0.2361], ["C", 0.8333, 0.5, 0.2361], ["C", 0.0, 0.8333, 0.2361], ["C", 0.0, 0.3333, 0.2361], ["H", 0.1667, 0.6667, 0.2597], ["H", 0.3333, 0.0, 0.2597], ["H", 0.1667, 0.1667, 0.2597], ["H", 0.3333, 0.5, 0.2597], ["H", 0.5, 0.8333, 0.2597], ["H", 0.5, 0.3333, 0.2597], ["H", 0.6667, 0.6667, 0.2597], ["H", 0.8333, 0.0, 0.2597], ["H", 0.6667, 0.1667, 0.2597], ["H", 0.8333, 0.5, 0.2597], ["H", 0.0, 0.8333, 0.2597], ["H", 0.0, 0.3333, 0.2597], ["O", 0.7433, 0.3153, 0.6935], ["O", 0.3506, 0.6773, 0.9612], ["Ho", 0.419, 0.2616, 0.7352], ["Ho", 0.5236, 0.6243, 0.7352], ["O", 0.8288, 0.9553, 0.9171], ["Ho", 0.8032, 0.2336, 0.8667], ["O", 0.3168, 0.1653, 0.9656], ["O", 0.2024, 0.7319, 0.8621], ["O", 0.6053, 0.0249, 0.6985], ["O", 0.962, 0.9058, 0.7878], ["O", 0.6604, 0.7927, 0.7024], ["Zr", 0.5631, 0.1582, 0.6725], ["O", 0.4642, 0.776, 0.758], ["O", 0.8321, 0.1642, 0.6421], ["Ho", 0.5053, 0.8175, 0.6727], ["O", 0.8133, 0.1312, 0.9635], ["O", 0.6708, 0.8474, 0.6402], ["O", 0.509, 0.5121, 0.6418], ["O", 0.1847, 0.468, 0.701], ["O", 0.4553, 0.7564, 0.8502], ["Ho", 0.0052, 0.4369, 0.8016], ["Ho", 0.6188, 0.9396, 0.9291], ["O", 0.0204, 0.5171, 0.9618], ["Ho", 0.1192, 0.6199, 0.7304], ["Ho", 0.4013, 0.5158, 0.9281], ["O", 0.5569, 0.2003, 0.8514], ["O", 0.7918, 0.2335, 0.8089], ["O", 0.848, 0.0632, 0.7547], ["Ho", 0.7674, 0.6659, 0.8054], ["O", 0.5347, 0.4522, 0.7035], ["Ho", 0.2174, 0.7272, 0.9283], ["O", 0.0272, 0.4461, 0.8498], ["O", 0.9281, 0.1776, 0.7023], ["O", 0.5036, 0.0092, 0.9628], ["O", 0.8401, 0.6706, 0.6409], ["Ho", 0.8438, 0.9808, 0.6736], ["Ho", 0.771, 0.2002, 0.734], ["O", 0.9921, 0.4998, 0.6381], ["O", 0.4215, 0.95, 0.8071], ["O", 0.001, 0.6866, 0.91], ["Ho", 0.1774, 0.0274, 0.6758], ["O", 0.7104, 0.6641, 0.758], ["Ho", 0.4003, 0.9557, 0.8628], ["Ho", 0.5607, 0.208, 0.8033], ["O", 0.2814, 0.5758, 0.807], ["O", 0.567, 0.1708, 0.7527], ["Ho", 0.9654, 0.628, 0.8616], ["Zr", 0.9856, 0.1705, 0.9339], ["Ho", 0.5818, 0.4157, 0.8646], ["Zr", 0.4607, 0.7823, 0.8042], ["Zr", 0.2503, 0.5664, 0.8597], ["O", 0.6343, 0.0142, 0.8824], ["Ho", 0.8684, 0.8779, 0.742], ["Ho", 0.4485, 0.1691, 0.9332], ["Ho", 0.1403, 0.1478, 0.865], ["O", 0.2903, 0.3806, 0.8509], ["Ho", 0.745, 0.5244, 0.6765], ["O", 0.1574, 0.3263, 0.9612], ["Ho", 0.1074, 0.2851, 0.7381], ["O", 0.9929, 0.0135, 0.9663], ["O", 0.088, 0.2682, 0.791], ["O", 0.1558, 0.8414, 0.9623], ["O", 0.6599, 0.3359, 0.6414], ["O", 0.343, 0.1886, 0.6433], ["O", 0.153, 0.3394, 0.6416], ["O", 0.8373, 0.6678, 0.9615], ["O", 0.5013, 0.997, 0.6413], ["O", 0.7816, 0.4276, 0.8826], ["Ho", 0.6912, 0.8413, 0.8689], ["O", 0.3306, 0.1657, 0.7822], ["O", 0.9472, 0.6174, 0.8107], ["O", 0.1757, 0.8706, 0.6401], ["O", 0.1115, 0.1061, 0.9105], ["O", 0.3931, 0.0932, 0.7001], ["O", 0.239, 0.5504, 0.9029], ["O", 0.3675, 0.9522, 0.91], ["O", 0.7583, 0.6678, 0.8554], ["O", 0.9785, 0.9179, 0.7006], ["O", 0.5128, 0.5058, 0.9649], ["O", 0.5546, 0.7282, 0.9085], ["Ho", 0.4156, 0.9367, 0.7365], ["Ho", 0.3222, 0.37, 0.802], ["O", 0.1977, 0.8255, 0.7553], ["O", 0.3067, 0.7756, 0.6995], ["O", 0.6604, 0.3243, 0.9611], ["O", 0.5675, 0.4288, 0.812], ["Ho", 0.1808, 0.9374, 0.7973], ["Ho", 0.9777, 0.8617, 0.9332], ["Ho", 0.3315, 0.3974, 0.6728], ["O", 0.2119, 0.0119, 0.8438], ["O", 0.4633, 0.3542, 0.9055], ["O", 0.6721, 0.835, 0.8112], ["O", 0.2295, 0.2179, 0.7058], ["Ho", 0.9702, 0.3471, 0.6724], ["O", 0.3333, 0.6701, 0.641], ["O", 0.3478, 0.4157, 0.7534], ["O", 0.9074, 0.2776, 0.9107], ["Ho", 0.8475, 0.4647, 0.9313], ["Ho", 0.1525, 0.6876, 0.662], ["Ho", 0.8782, 0.0653, 0.8033], ["O", 0.0114, 0.0139, 0.6414], ["O", 0.9779, 0.5935, 0.6949], ["O", 0.9816, 0.4047, 0.7505], ["O", 0.9112, 0.077, 0.8518]]}, "structure_after_r2scan": {"lattice_angstrom": [[9.228, 5.328, 0.0], [-9.228, 5.328, 0.0], [0.0, 0.0, 45.322]], "sites_fractional": [["Si", 0.9937, 0.4961, 0.6032], ["Si", 0.1664, 0.8412, 0.6041], ["Si", 0.0009, 0.0021, 0.6059], ["Si", 0.1629, 0.3338, 0.6055], ["Si", 0.3325, 0.6647, 0.604], ["Si", 0.3329, 0.1722, 0.6065], ["Si", 0.5014, 0.5042, 0.606], ["Si", 0.6688, 0.8346, 0.6044], ["Si", 0.4982, 0.996, 0.6045], ["Si", 0.6629, 0.3319, 0.6055], ["Si", 0.8328, 0.6659, 0.6063], ["Si", 0.831, 0.1643, 0.6063], ["C", 0.1647, 0.6688, 0.5919], ["C", 0.3351, 0.0049, 0.5916], ["C", 0.1662, 0.1684, 0.5917], ["C", 0.3317, 0.4987, 0.5912], ["C", 0.4993, 0.8316, 0.5907], ["C", 0.4992, 0.3355, 0.5919], ["C", 0.6678, 0.6679, 0.5914], ["C", 0.8346, 0.0016, 0.5914], ["C", 0.6649, 0.1653, 0.592], ["C", 0.8289, 0.4981, 0.5909], ["C", 0.998, 0.8344, 0.5914], ["C", 0.9968, 0.3311, 0.591], ["Si", 0.1662, 0.6672, 0.5493], ["Si", 0.3338, 0.0015, 0.5494], ["Si", 0.1667, 0.167, 0.5497], ["Si", 0.3331, 0.4994, 0.5494], ["Si", 0.5, 0.8328, 0.549], ["Si", 0.4996, 0.3337, 0.5497], ["Si", 0.6669, 0.6666, 0.5496], ["Si", 0.834, 0.0005, 0.5495], ["Si", 0.6666, 0.1665, 0.5496], ["Si", 0.8318, 0.4994, 0.5493], ["Si", 0.9991, 0.8334, 0.5495], ["Si", 0.9991, 0.3321, 0.5493], ["C", 0.1667, 0.5, 0.5353], ["C", 0.3333, 0.8333, 0.5353], ["C", 0.1667, 1.0, 0.5353], ["C", 0.3333, 0.3333, 0.5353], ["C", 0.5, 0.6667, 0.5353], ["C", 0.5, 0.1667, 0.5353], ["C", 0.6667, 0.5, 0.5353], ["C", 0.8333, 0.8333, 0.5353], ["C", 0.6667, 1.0, 0.5353], ["C", 0.8333, 0.3333, 0.5353], ["C", 0.0, 0.6667, 0.5353], ["C", 0.0, 0.1667, 0.5353], ["Si", 0.1667, 0.5, 0.4935], ["Si", 0.3333, 0.8333, 0.4935], ["Si", 0.1667, 1.0, 0.4935], ["Si", 0.3333, 0.3333, 0.4935], ["Si", 0.5, 0.6667, 0.4935], ["Si", 0.5, 0.1667, 0.4935], ["Si", 0.6667, 0.5, 0.4935], ["Si", 0.8333, 0.8333, 0.4935], ["Si", 0.6667, 1.0, 0.4935], ["Si", 0.8333, 0.3333, 0.4935], ["Si", 0.0, 0.6667, 0.4935], ["Si", 0.0, 0.1667, 0.4935], ["C", 0.1667, 0.6667, 0.4796], ["C", 0.3333, 0.0, 0.4796], ["C", 0.1667, 0.1667, 0.4796], ["C", 0.3333, 0.5, 0.4796], ["C", 0.5, 0.8333, 0.4796], ["C", 0.5, 0.3333, 0.4796], ["C", 0.6667, 0.6667, 0.4796], ["C", 0.8333, 0.0, 0.4796], ["C", 0.6667, 0.1667, 0.4796], ["C", 0.8333, 0.5, 0.4796], ["C", 0.0, 0.8333, 0.4796], ["C", 0.0, 0.3333, 0.4796], ["Si", 0.1667, 0.6667, 0.438], ["Si", 0.3333, 0.0, 0.438], ["Si", 0.1667, 0.1667, 0.438], ["Si", 0.3333, 0.5, 0.438], ["Si", 0.5, 0.8333, 0.438], ["Si", 0.5, 0.3333, 0.438], ["Si", 0.6667, 0.6667, 0.438], ["Si", 0.8333, 0.0, 0.438], ["Si", 0.6667, 0.1667, 0.438], ["Si", 0.8333, 0.5, 0.438], ["Si", 0.0, 0.8333, 0.438], ["Si", 0.0, 0.3333, 0.438], ["C", 1.0, 0.5, 0.4242], ["C", 0.1667, 0.8333, 0.4242], ["C", 0.0, 0.0, 0.4242], ["C", 0.1667, 0.3333, 0.4242], ["C", 0.3333, 0.6667, 0.4242], ["C", 0.3333, 0.1667, 0.4242], ["C", 0.5, 0.5, 0.4242], ["C", 0.6667, 0.8333, 0.4242], ["C", 0.5, 1.0, 0.4242], ["C", 0.6667, 0.3333, 0.4242], ["C", 0.8333, 0.6667, 0.4242], ["C", 0.8333, 0.1667, 0.4242], ["Si", 1.0, 0.5, 0.3824], ["Si", 0.1667, 0.8333, 0.3824], ["Si", 0.0, 0.0, 0.3824], ["Si", 0.1667, 0.3333, 0.3824], ["Si", 0.3333, 0.6667, 0.3824], ["Si", 0.3333, 0.1667, 0.3824], ["Si", 0.5, 0.5, 0.3824], ["Si", 0.6667, 0.8333, 0.3824], ["Si", 0.5, 1.0, 0.3824], ["Si", 0.6667, 0.3333, 0.3824], ["Si", 0.8333, 0.6667, 0.3824], ["Si", 0.8333, 0.1667, 0.3824], ["C", 0.1667, 0.6667, 0.3685], ["C", 0.3333, 0.0, 0.3685], ["C", 0.1667, 0.1667, 0.3685], ["C", 0.3333, 0.5, 0.3685], ["C", 0.5, 0.8333, 0.3685], ["C", 0.5, 0.3333, 0.3685], ["C", 0.6667, 0.6667, 0.3685], ["C", 0.8333, 0.0, 0.3685], ["C", 0.6667, 0.1667, 0.3685], ["C", 0.8333, 0.5, 0.3685], ["C", 0.0, 0.8333, 0.3685], ["C", 0.0, 0.3333, 0.3685], ["H", 0.1667, 0.6667, 0.3449], ["H", 0.3333, 0.0, 0.3449], ["H", 0.1667, 0.1667, 0.3449], ["H", 0.3333, 0.5, 0.3449], ["H", 0.5, 0.8333, 0.3449], ["H", 0.5, 0.3333, 0.3449], ["H", 0.6667, 0.6667, 0.3449], ["H", 0.8333, 0.0, 0.3449], ["H", 0.6667, 0.1667, 0.3449], ["H", 0.8333, 0.5, 0.3449], ["H", 0.0, 0.8333, 0.3449], ["H", 0.0, 0.3333, 0.3449], ["Si", 0.0047, 0.501, 0.9981], ["Si", 0.1651, 0.8329, 0.9976], ["Si", 0.0024, 0.9988, 0.0015], ["Si", 0.1652, 0.3287, 0.9969], ["Si", 0.3366, 0.666, 0.997], ["Si", 0.3316, 0.1657, 0.9999], ["Si", 0.4993, 0.4985, 0.9992], ["Si", 0.669, 0.8322, 0.0083], ["Si", 0.5039, 0.0015, 0.9985], ["Si", 0.6646, 0.3298, 0.9975], ["Si", 0.8339, 0.6652, 0.9991], ["Si", 0.8331, 0.1679, 0.0001], ["C", 0.1706, 0.6683, 0.012], ["C", 0.3342, 0.998, 0.0125], ["C", 0.1667, 0.1668, 0.0141], ["C", 0.3314, 0.4982, 0.0121], ["C", 0.5008, 0.8327, 0.013], ["C", 0.5011, 0.3329, 0.0131], ["C", 0.6672, 0.6644, 0.0143], ["C", 0.8348, 0.001, 0.0145], ["C", 0.6667, 0.1666, 0.0135], ["C", 0.8337, 0.4973, 0.012], ["C", 0.0003, 0.8312, 0.0139], ["C", 0.0019, 0.3335, 0.0128], ["Si", 0.1672, 0.6666, 0.0544], ["Si", 0.3333, 0.9996, 0.0546], ["Si", 0.1672, 0.1673, 0.0553], ["Si", 0.3315, 0.4987, 0.0544], ["Si", 0.499, 0.833, 0.0559], ["Si", 0.5002, 0.3329, 0.0548], ["Si", 0.6667, 0.6655, 0.0563], ["Si", 0.834, 0.0008, 0.0566], ["Si", 0.6664, 0.1675, 0.0551], ["Si", 0.8335, 0.499, 0.0544], ["Si", 0.0009, 0.8327, 0.0553], ["Si", 0.0008, 0.3341, 0.0547], ["C", 0.1667, 0.5, 0.0693], ["C", 0.3333, 0.8333, 0.0693], ["C", 0.1667, 1.0, 0.0693], ["C", 0.3333, 0.3333, 0.0693], ["C", 0.5, 0.6667, 0.0693], ["C", 0.5, 0.1667, 0.0693], ["C", 0.6667, 0.5, 0.0693], ["C", 0.8333, 0.8333, 0.0693], ["C", 0.6667, 1.0, 0.0693], ["C", 0.8333, 0.3333, 0.0693], ["C", 0.0, 0.6667, 0.0693], ["C", 0.0, 0.1667, 0.0693], ["Si", 0.1667, 0.5, 0.1111], ["Si", 0.3333, 0.8333, 0.1111], ["Si", 0.1667, 1.0, 0.1111], ["Si", 0.3333, 0.3333, 0.1111], ["Si", 0.5, 0.6667, 0.1111], ["Si", 0.5, 0.1667, 0.1111], ["Si", 0.6667, 0.5, 0.1111], ["Si", 0.8333, 0.8333, 0.1111], ["Si", 0.6667, 1.0, 0.1111], ["Si", 0.8333, 0.3333, 0.1111], ["Si", 0.0, 0.6667, 0.1111], ["Si", 0.0, 0.1667, 0.1111], ["C", 0.1667, 0.6667, 0.125], ["C", 0.3333, 0.0, 0.125], ["C", 0.1667, 0.1667, 0.125], ["C", 0.3333, 0.5, 0.125], ["C", 0.5, 0.8333, 0.125], ["C", 0.5, 0.3333, 0.125], ["C", 0.6667, 0.6667, 0.125], ["C", 0.8333, 0.0, 0.125], ["C", 0.6667, 0.1667, 0.125], ["C", 0.8333, 0.5, 0.125], ["C", 0.0, 0.8333, 0.125], ["C", 0.0, 0.3333, 0.125], ["Si", 0.1667, 0.6667, 0.1667], ["Si", 0.3333, 0.0, 0.1667], ["Si", 0.1667, 0.1667, 0.1667], ["Si", 0.3333, 0.5, 0.1667], ["Si", 0.5, 0.8333, 0.1667], ["Si", 0.5, 0.3333, 0.1667], ["Si", 0.6667, 0.6667, 0.1667], ["Si", 0.8333, 0.0, 0.1667], ["Si", 0.6667, 0.1667, 0.1667], ["Si", 0.8333, 0.5, 0.1667], ["Si", 0.0, 0.8333, 0.1667], ["Si", 0.0, 0.3333, 0.1667], ["C", 1.0, 0.5, 0.1804], ["C", 0.1667, 0.8333, 0.1804], ["C", 0.0, 0.0, 0.1804], ["C", 0.1667, 0.3333, 0.1804], ["C", 0.3333, 0.6667, 0.1804], ["C", 0.3333, 0.1667, 0.1804], ["C", 0.5, 0.5, 0.1804], ["C", 0.6667, 0.8333, 0.1804], ["C", 0.5, 1.0, 0.1804], ["C", 0.6667, 0.3333, 0.1804], ["C", 0.8333, 0.6667, 0.1804], ["C", 0.8333, 0.1667, 0.1804], ["Si", 1.0, 0.5, 0.2222], ["Si", 0.1667, 0.8333, 0.2222], ["Si", 0.0, 0.0, 0.2222], ["Si", 0.1667, 0.3333, 0.2222], ["Si", 0.3333, 0.6667, 0.2222], ["Si", 0.3333, 0.1667, 0.2222], ["Si", 0.5, 0.5, 0.2222], ["Si", 0.6667, 0.8333, 0.2222], ["Si", 0.5, 1.0, 0.2222], ["Si", 0.6667, 0.3333, 0.2222], ["Si", 0.8333, 0.6667, 0.2222], ["Si", 0.8333, 0.1667, 0.2222], ["C", 0.1667, 0.6667, 0.2361], ["C", 0.3333, 0.0, 0.2361], ["C", 0.1667, 0.1667, 0.2361], ["C", 0.3333, 0.5, 0.2361], ["C", 0.5, 0.8333, 0.2361], ["C", 0.5, 0.3333, 0.2361], ["C", 0.6667, 0.6667, 0.2361], ["C", 0.8333, 0.0, 0.2361], ["C", 0.6667, 0.1667, 0.2361], ["C", 0.8333, 0.5, 0.2361], ["C", 0.0, 0.8333, 0.2361], ["C", 0.0, 0.3333, 0.2361], ["H", 0.1667, 0.6667, 0.2597], ["H", 0.3333, 0.0, 0.2597], ["H", 0.1667, 0.1667, 0.2597], ["H", 0.3333, 0.5, 0.2597], ["H", 0.5, 0.8333, 0.2597], ["H", 0.5, 0.3333, 0.2597], ["H", 0.6667, 0.6667, 0.2597], ["H", 0.8333, 0.0, 0.2597], ["H", 0.6667, 0.1667, 0.2597], ["H", 0.8333, 0.5, 0.2597], ["H", 0.0, 0.8333, 0.2597], ["H", 0.0, 0.3333, 0.2597], ["O", 0.7535, 0.296, 0.6942], ["O", 0.3541, 0.6825, 0.9606], ["Ho", 0.4227, 0.2345, 0.7346], ["Ho", 0.5115, 0.5878, 0.7336], ["O", 0.7976, 0.9228, 0.9243], ["Ho", 0.7825, 0.183, 0.8648], ["O", 0.3264, 0.1647, 0.9643], ["O", 0.1829, 0.6899, 0.8636], ["O", 0.6152, 0.0007, 0.6977], ["O", 0.9478, 0.8643, 0.7868], ["O", 0.6555, 0.7627, 0.7026], ["Zr", 0.5757, 0.1388, 0.6728], ["O", 0.4405, 0.7308, 0.7564], ["O", 0.8291, 0.1594, 0.643], ["Ho", 0.5043, 0.791, 0.6721], ["O", 0.8359, 0.1627, 0.9644], ["O", 0.6733, 0.8429, 0.6405], ["O", 0.5013, 0.5093, 0.642], ["O", 0.2027, 0.4465, 0.7035], ["O", 0.4322, 0.7139, 0.8489], ["Ho", 0.995, 0.3953, 0.8018], ["Ho", 0.5691, 0.8675, 0.9272], ["O", 0.017, 0.5078, 0.9618], ["Ho", 0.1348, 0.5937, 0.7308], ["Ho", 0.3797, 0.4553, 0.9271], ["O", 0.546, 0.1547, 0.8511], ["O", 0.7815, 0.1899, 0.8087], ["O", 0.8194, 0.0148, 0.7541], ["Ho", 0.7537, 0.6188, 0.8047], ["O", 0.5369, 0.423, 0.7029], ["Ho", 0.1925, 0.6882, 0.929], ["O", 0.0113, 0.403, 0.85], ["O", 0.9366, 0.1633, 0.7028], ["O", 0.5144, 0.9998, 0.9625], ["O", 0.8356, 0.657, 0.6421], ["Ho", 0.8406, 0.9646, 0.6749], ["Ho", 0.7766, 0.1768, 0.7341], ["O", 0.9871, 0.4894, 0.6394], ["O", 0.4089, 0.9103, 0.8068], ["O", 0.9767, 0.6404, 0.9105], ["Ho", 0.1736, 0.009, 0.6756], ["O", 0.6932, 0.6263, 0.7578], ["Ho", 0.3856, 0.91, 0.8626], ["Ho", 0.549, 0.1655, 0.8031], ["O", 0.261, 0.5309, 0.8061], ["O", 0.5672, 0.1402, 0.7526], ["Ho", 0.9456, 0.5808, 0.862], ["Zr", 0.9661, 0.1343, 0.9344], ["Ho", 0.5715, 0.3706, 0.8645], ["Zr", 0.4402, 0.7372, 0.8029], ["Zr", 0.2311, 0.5235, 0.8609], ["O", 0.615, 0.9619, 0.8808], ["Ho", 0.8515, 0.839, 0.7413], ["Ho", 0.4464, 0.133, 0.9341], ["Ho", 0.1181, 0.105, 0.8634], ["O", 0.2694, 0.3379, 0.8509], ["Ho", 0.7537, 0.5021, 0.6766], ["O", 0.1574, 0.314, 0.9603], ["Ho", 0.1155, 0.2615, 0.7375], ["O", 0.9952, 0.9988, 0.966], ["O", 0.0773, 0.2196, 0.7904], ["O", 0.1502, 0.8283, 0.9613], ["O", 0.6547, 0.3229, 0.6425], ["O", 0.329, 0.1814, 0.6434], ["O", 0.1552, 0.3363, 0.6421], ["O", 0.8271, 0.668, 0.9638], ["O", 0.4971, 0.9824, 0.6413], ["O", 0.7659, 0.38, 0.8818], ["Ho", 0.6608, 0.7887, 0.8654], ["O", 0.3248, 0.1294, 0.7815], ["O", 0.9241, 0.5621, 0.8107], ["O", 0.1722, 0.859, 0.6407], ["O", 0.0839, 0.0649, 0.9085], ["O", 0.3993, 0.0702, 0.6991], ["O", 0.2208, 0.5093, 0.904], ["O", 0.3646, 0.9066, 0.9105], ["O", 0.7424, 0.6213, 0.854], ["O", 0.9742, 0.8991, 0.7009], ["O", 0.5075, 0.5102, 0.9641], ["O", 0.5305, 0.6694, 0.9043], ["Ho", 0.4177, 0.91, 0.7356], ["Ho", 0.3104, 0.3267, 0.8022], ["O", 0.2012, 0.8001, 0.7545], ["O", 0.3089, 0.7545, 0.6989], ["O", 0.658, 0.3131, 0.9606], ["O", 0.5543, 0.3829, 0.8123], ["Ho", 0.1736, 0.9073, 0.7957], ["Ho", 0.9594, 0.8288, 0.934], ["Ho", 0.3344, 0.3676, 0.6715], ["O", 0.1998, 0.9768, 0.8423], ["O", 0.451, 0.3089, 0.9049], ["O", 0.6508, 0.7876, 0.8112], ["O", 0.234, 0.1919, 0.7066], ["Ho", 0.9811, 0.3362, 0.6728], ["O", 0.3296, 0.6633, 0.6406], ["O", 0.3487, 0.3817, 0.7546], ["O", 0.8922, 0.2389, 0.908], ["Ho", 0.8444, 0.4017, 0.93], ["Ho", 0.1537, 0.6779, 0.6619], ["Ho", 0.8636, 0.0217, 0.802], ["O", 0.0084, 0.006, 0.6424], ["O", 0.9888, 0.5663, 0.696], ["O", 0.9869, 0.3757, 0.7509], ["O", 0.8898, 0.0297, 0.8506]]}, "definitions": "The barrier for holes is the channel's valence edge less the insulator's, and that for electrons is the insulator's conduction edge less the channel's. By our own rule, the glass's valence edge passes over one filled level for every 20 anions, which in oxides usually puts it 0.2 to 0.7 eV under the highest, and with nitrogen can put it further. Its conduction edge passes over up to as many empty levels that are spread over fewer than ten atoms.", "run_times": ["r²SCAN and HSE06 on the channel's crystal in our DFT code (8 atoms): 8 s on 16 vCPUs (Intel Xeon).", "melt, quench and vibrations of the glass with PET-MAD, 6 runs (97 atoms): 1,484 to 1,736 s each on 4 vCPUs (AMD EPYC).", "r²SCAN relaxation of the glass in our DFT code, 6 runs (97 atoms): 338 to 643 s each on 16 vCPUs (AMD EPYC, Intel Xeon).", "levels of the glass in our DFT code, once with HSE06 and twice with dielectric-dependent PBE0, 6 runs (97 atoms): 226 to 425 s each on 16 vCPUs (AMD EPYC, Intel Xeon).", "melt and quench of the insulator on the channel with PET-MAD, 10 runs (272 atoms): 671 to 1,407 s each on 16 vCPUs (AMD EPYC, Intel Xeon).", "r²SCAN relaxation of the stack in our DFT code, 10 runs (368 atoms): 283 to 632 s each on 16 vCPUs (AMD EPYC, Intel Xeon)."]}